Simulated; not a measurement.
{"formula": "RaSrCuO3", "space_group": "C2/m", "property": "magnetic ground state among collinear orders", "method": {"name": "r²SCAN+U (U = 3 eV on Cu)", "program": "dft", "known_error": "It can choose the wrong order, or give one to a crystal that really has none, and on three antiferromagnets of divalent Cu in our tests, r²SCAN with a U made the strongest coupling 1.3 to 1.9 times the measured one."}, "notes": ["The moments are spins alone, and a site's is that within a sphere whose radius is about 0.4 of its atom's shortest bond.", "A label such as O2 counts that element's sites, in the structure's order.", "The values with spin–orbit coupling rest on a further run, with no atom moved and the spins started along c. All the others leave it out.", "Nearly all the compounds of Ra from which the hull is built are copies of like elements' compounds, so a missing competing phase is likelier than usual.", "In our tests on ten oxides and oxychlorides of divalent Cu, the gap in r²SCAN with a U missed measured ones by 0.4 eV on average, and was from 1.0 too narrow to 0.4 too wide."], "caution": "Some of these results are doubtful; see the notes after them.", "values": {"magnetic_order": "antiferromagnetic", "kind_of_order_is_decided_in_this_method": true, "net_moment_μB_per_formula_unit": 0.0, "site_moments_μB": {"Cu": [0.51, -0.51], "O2": [0.07, -0.07], "O3": [0.06, -0.06]}, "with_spin_orbit": {"sizes_of_spin_moments_μB": {"Cu": 0.51}}, "without_it_on_the_same_k_points": {"sizes_of_spin_moments_μB": {"Cu": 0.51}}, "list_of_orders": [{"order": "the ground state's order (spins opposed in all of the Cu–Cu pairs at 3.35 Å, all at 4.05 Å, all at 4.15 Å and half at 6.93 Å)", "energy_meV_per_magnetic_atom": -143}, {"order": "spins opposed in all of the Cu–Cu pairs at 3.35 Å, all at 4.05 Å, none at 4.15 Å and half at 6.93 Å", "energy_meV_per_magnetic_atom": -143}, {"order": "spins opposed in none of the Cu–Cu pairs at 3.35 Å, all at 4.05 Å, none at 4.15 Å and half at 6.93 Å", "energy_meV_per_magnetic_atom": -142}, {"order": "spins opposed in none of the Cu–Cu pairs at 3.35 Å, all at 4.05 Å, all at 4.15 Å and half at 6.93 Å", "energy_meV_per_magnetic_atom": -142}, {"order": "parallel spins (0.3 μB on Cu)", "energy_meV_per_magnetic_atom": 0}]}, "structure": {"cell": {"a": 13.507, "b": 4.032, "c": 7.502, "beta": 105.73}, "sites": [["Ra", "4i", 0.1449, 0, 0.0767], ["Sr", "4i", 0.1464, 0, 0.5692], ["Cu", "4i", 0.5012, 0, 0.2776], ["O", "4i", -0.0005, 0, 0.7232], ["O", "4i", 0.3516, 0, 0.1986], ["O", "4i", 0.3475, 0, 0.6559]], "relaxed_in": "r²SCAN+U (U = 3 eV on Cu)", "starting_structure": "a guess, made by putting other elements into another crystal's structure, with its cell estimated from like compounds, by learned potentials and a fit to DFT's volumes"}, "ground_state": {"method": "r²SCAN+U", "program": "dft", "energy_above_hull_meV_per_atom": 15}, "notes_on_the_results": {"notes": ["By their coarse meshes of k-points, the list's energies can be several meV off.", "Spins are opposed in all of the Cu–Cu pairs at 3.35 Å and in all at 4.03 Å. The pairs that O bridges at over 140° are Cu–O–Cu at 4.03 Å (179°), all opposed.", "This is the lowest state found from 14 collinear starts. The list's distances and energies, per Cu, are from rougher runs with fewer k-points, on the structure relaxed from parallel spins. With the two compared states relaxed and with the full k-points, this state lies 150 meV per Cu below parallel spins. The list leaves out further states, from −0.7 up. In the list, the state at 0 is a metal.", "The electrons with a U may settle in several states, and this is the lowest that a search found in this cell."]}}